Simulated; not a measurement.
{"formula": "Ba2Pd4AuGe3", "space_group": "P-4m2", "property": "plasma frequency and Fermi velocity", "method": {"name": "r²SCAN", "program": "The DFT code and BoltzTraP2 26.3.1", "known_error": "In our tests on 28 metals, its plasma frequencies missed the measured ones by 13% in the median and were mostly too high, most of all in the magnets Fe and FeSn, at 1.7 and 2.6 times the measured."}, "notes": ["BoltzTraP2 interpolated the bands from 252 irreducible k-points. The sums over the Fermi surface are at 300 K, without spin–orbit coupling. The plasma frequency is Drude's, unscreened. All electrons are taken to have one mean free path λ, which isn't calculated. Correlations that make electrons heavier are left out."], "values": {"plasma_frequency_eV": 4.21, "rms_fermi_velocity_1e5_m_per_s": 5.48, "resistivity_times_mean_free_path_1e-16_ohm_m2": 15.9, "lowest_plasma_frequency_eV": 2.68, "highest_plasma_frequency_eV": 4.8, "resistivity_times_mean_free_path_along_best_axis_1e-16_ohm_m2": 12.3, "resistivity_times_mean_free_path_along_worst_axis_1e-16_ohm_m2": 38.9}, "structure": {"cell": {"a": 4.552, "c": 10.335}, "sites": [["Ba", "2g", 0, 0.5, 0.2549], ["Pd", "1a", 0, 0, 0], ["Pd", "1b", 0.5, 0.5, 0], ["Pd", "2g", 0, 0.5, 0.6431], ["Au", "1c", 0.5, 0.5, 0.5], ["Ge", "1d", 0, 0, 0.5], ["Ge", "2g", 0, 0.5, 0.8887]], "relaxed_in": "r²SCAN", "starting_structure": "a calculated one from the Alexandria database"}, "ground_state": {"method": "r²SCAN", "program": "dft", "energy_above_hull_meV_per_atom": 86, "magnetic_order": "none"}, "notes_on_the_results": {"notes": ["The plasma frequency is 4.80 eV in the ab plane and 2.68 along c, with a root mean square of 4.21. On their own k-mesh, these sums have 0.48 states per eV and atom at the Fermi level.", "The resistivity times λ is 12.3 × 10⁻¹⁶ Ω m² in the ab plane and 38.9 along c, with a harmonic mean of 15.9."]}, "run_times": {"this_property": ["r²SCAN single point with band energies (10 atoms, 216 k-points, bands at 50 k-points): 31 s on 4 vCPUs (AMD EPYC).", "r²SCAN single point with band energies, 4 runs (10 atoms, 216 k-points): from 19 s (bands at 105 k-points) to 42 s (bands at 252 k-points) on 16 vCPUs (AMD EPYC), summing to 2.4 min.", "BoltzTraP2, band interpolation and Boltzmann transport, 3 runs (10 atoms, 7 bands): from 4 s (50 irreducible k-points) to 4 s (252 irreducible k-points) on 4 vCPUs (Intel Xeon), summing to 12 s.", "Together these used 40 vCPU-minutes."]}}